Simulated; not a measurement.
{"formula": "K2Au2NpSe4", "space_group": "C2/m", "property": "effective masses", "method": {"name": "r²SCAN+rVV10 without spin–orbit coupling or phonons, as the bare bands' conductivity masses, averaged over each edge's carriers at 300 K", "program": "The DFT code and BoltzTraP2 26.3.1", "known_error": "We have no test on magnets or on bands as narrow as its electrons', whose masses depend strongly on the functional, and whose real carriers often hop as small polarons."}, "notes": ["A carrier's mass is the harmonic mean over directions.", "The distance to the next band is the least at one k-point, among the states within 0.1 eV of the edge.", "The masses are averaged over magnetic domains.", "The moments are held in their order, which a real crystal may have lost at 300 K. Another order, even of nearly the same energy, can halve or double a heavy mass.", "In reality an actinide's 5f bands are much changed by spin–orbit coupling and by correlation, which are left out, so the figures for any edge that is made of them are only a rough guide.", "The remaining notes are on the crystal's structure and ground state.", "A partly filled 5f shell has several states in r²SCAN, and a calculation can end in one that is up to 0.1 eV per atom above the lowest, with another gap and another ranking of the magnetic orders.", "The ground state's moments on neptunium are the spins alone, without the orbital moments that spin–orbit coupling brings. The real moments on neptunium, and their order, may be quite different, or they may vanish.", "r²SCAN puts the filled 5f levels of neptunium too high and the empty ones too low, so the real gap may be much wider than r²SCAN's.", "The ground state's band edges weren't searched for again with spin–orbit coupling, so its gap with that may be too wide. The ground state's two gaps alone don't show whether spin–orbit coupling has inverted the bands.", "With spin–orbit coupling a gap in r²SCAN+rVV10 is usually too narrow, unless the bands are inverted, so it needn't be nearer the real one than the gap without.", "r²SCAN+rVV10 can choose the wrong magnetic order, or give one to a crystal that really has none."], "caution": "Some of these results are doubtful; see the notes after them.", "values": {"electron_mass_mₑ": 5.8, "electron_masses_by_direction_mₑ": {"at 9° from the normal to the bc plane": 3.7, "along b": 6.4, "at 9° from c": 11}, "electron_density_of_states_mass_mₑ": 4.6, "effective_density_of_conduction_states_at_300_K_per_cm3": 2.5e+20, "distance_to_the_next_conduction_band_of_its_spin_eV": 0.03, "hole_mass_mₑ": 0.93, "hole_masses_by_direction_mₑ": {"along b": 0.34, "at 2° from [10−1]": 5.8, "at 24° from the normal to the ab plane": 12}, "hole_density_of_states_mass_mₑ": 2.2, "effective_density_of_valence_states_at_300_K_per_cm3": 8.1e+19, "distance_to_the_next_valence_band_of_its_spin_eV": 0.57}, "structure": {"cell": {"a": 15.067, "b": 4.165, "c": 7.906, "beta": 110.29}, "sites": [["K", "4i", 0.1335, 0, 0.5788], ["Au", "4i", 0.3222, 0, 0.0104], ["Np", "2a", 0, 0, 0], ["Se", "4i", 0.1961, 0, 0.2093], ["Se", "4i", 0.4905, 0, 0.247]], "relaxed_in": "r²SCAN+rVV10", "starting_structure": "a calculated one from the Alexandria database"}, "ground_state": {"method": "r²SCAN+rVV10", "program": "dft", "energy_above_hull_meV_per_atom": 38, "magnetic_order": "antiferromagnetic"}, "notes_on_the_results": {"notes": ["The gap of these bands, 0.45 eV, is well under HSE06's, 1.06, so their edges may be other states than the real ones, or have other shapes.", "The magnetic cell is twice as large as the crystal's primitive cell. That folds the bands, so the next band can be the same one, brought from another wavevector."]}, "run_times": {"this_property": ["r²SCAN+rVV10 single point with band energies, with its SCF unconverged, 5 runs (18 atoms, 100 k-points, spin-polarised): from 6.1 min (bands at 76 k-points) to 12 min (bands at 271 k-points) on 16 vCPUs, summing to 49 min.", "r²SCAN+rVV10 single point with band energies, 5 runs (18 atoms, 100 k-points, spin-polarised): from 6.1 min (bands at 76 k-points) to 14 min (bands at 320 k-points) on 16 vCPUs, summing to 52 min.", "BoltzTraP2, band interpolation and Boltzmann transport (18 atoms, 10 bands, 609 irreducible k-points): 16 s on 4 vCPUs (AMD EPYC).", "Together these used 27 vCPU-hours."]}}